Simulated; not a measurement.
{"formula": "Pb2NbO2(SeO3)2Cl", "space_group": "P2_1", "property": "an insulator's quasiparticle gap, as photoemission measures it", "method": {"name": "G₀W₀, starting from the crystal as relaxed in r²SCAN", "program": "dft", "settings": {"start": "HSE06"}, "as_run": ["G₀W₀ from HSE06, by the DFT code, on the structure that r²SCAN relaxed in the DFT code, with the screening's full dependence on frequency and without spin–orbit coupling or phonons."], "by_quantity": ["band gap, least direct gap: G₀W₀ from HSE06"], "in_general": "One step of many-body perturbation theory corrects a starting functional's band edges for screened exchange and correlation. Excitons, phonons and spin–orbit coupling, which usually lower absorption edges, are left out. Started from r²SCAN it averaged 0.1 eV above 24 simple solids' measured gaps, and started from HSE06 0.3, scattering by 0.2. From r²SCAN, shallow filled d levels left gaps too narrow, by 1.4 eV in CuCl and 0.5 in ZnO, probably partly because our basis is incomplete. The DFT code calculates the quasiparticle levels. Our own scripts extrapolate them in plane waves and k-points, interpolate the corrections onto the crystal's denser bands, and for heavy atoms may estimate spin–orbit coupling from its effect in r²SCAN."}, "notes": ["G₀W₀ from HSE06, by the DFT code, on the structure that r²SCAN relaxed in the DFT code, with the screening's full dependence on frequency and without spin–orbit coupling or phonons."], "caution": "Some of these results are doubtful; see the notes after them.", "structure": {"cell": {"a": 8.656, "b": 5.429, "c": 10.803, "beta": 112.31}, "sites": [["Pb", "2a", 0.1837, 0, 0.202], ["Pb", "2a", 0.3122, 0.4523, 0.5213], ["Nb", "2a", 0.342, 0.4465, 0.9302], ["Se", "2a", 0.1142, 0.9479, 0.7932], ["Se", "2a", 0.483, 0.4443, 0.2715], ["Cl", "2a", 0.1421, 0.9306, 0.4523], ["O", "2a", 0.0918, 0.3998, 0.2654], ["O", "2a", 0.1262, 0.2184, 0.8807], ["O", "2a", 0.1759, 0.7344, 0.923], ["O", "2a", 0.3185, 0.3815, 0.1267], ["O", "2a", 0.3289, 0.505, 0.7648], ["O", "2a", 0.421, 0.6967, 0.3339], ["O", "2a", 0.4383, 0.2198, 0.3672], ["O", "2a", 0.4695, 0.1415, 0.9637]], "relaxed_in": "r²SCAN", "starting_structure": "a measured one from the Crystallography Open Database"}, "values": {"band_gap_by_G₀W₀_from_HSE06_in_eV": 4.72, "least_direct_gap_by_G₀W₀_from_HSE06_in_eV": 4.81, "excess_of_the_least_direct_gap_over_the_band_gap_by_G₀W₀_from_HSE06_in_eV": 0.1}, "notes_on_the_results": {"notes": ["Band gap by G₀W₀: 4.72 eV, indirect, from a point near k = (0, 0.38, 0.5) to Γ. The least direct gap is 4.81 eV, at the zone-boundary point k = (0, 0, 0.5). Here k is in the reciprocal axes of the conventional cell.", "In HSE06, G₀W₀'s two edge states lie 3.59 eV apart. With bare exact exchange in place of HSE06's exchange and correlation they would lie 11.8 eV apart, so screening takes back 7.0 eV. The quasiparticles' weights Z are 0.80 at the top and 0.81 at the bottom.", "Convergence: 16 k-points, with the screening and the empty bands cut off at 100 eV, give an unconverged 4.54 eV. Extrapolating the mesh, from 4 and 16 points, changes that by −0.02 eV. Extrapolating the basis, by runs with harder PAW files and cutoffs of up to 260 eV on a coarser mesh, from r²SCAN, and by a remainder that is fitted to higher cutoffs in small cells, changes it by +0.19 eV. An edge lies between the mesh's points, where the correction is interpolated. The numerical error is about ±0.06 eV, mostly from the basis.", "Spin–orbit coupling changes r²SCAN's gap by under 0.02 eV."], "on_the_method": {"caveats": ["An edge lies between the mesh's points, where the correction is interpolated. The numerical error is about ±0.06 eV, mostly from the basis."], "uncertainty_of_the_calculation": {"band gap": "0.06 eV"}}}, "run_times": {"this_calculation": ["G₀W₀@HSE06 quasiparticle energies with their ground state (28 atoms, 4 k-points, 1,194 bands, 100 eV screening cutoff): 48 s on 16 vCPUs (AMD EPYC).", "G₀W₀@HSE06 quasiparticle energies with their ground state (28 atoms, 16 k-points, 1,194 bands, 100 eV screening cutoff): 90 s on 60 vCPUs (AMD EPYC).", "G₀W₀@r²SCAN quasiparticle energies with their ground state, 2 runs (28 atoms, 2 k-points): 22 s (1,194 bands, 100 eV screening cutoff) and 43 s (1,291 bands, 105 eV screening cutoff) on 4 vCPUs (AMD EPYC).", "G₀W₀@r²SCAN quasiparticle energies with their ground state (28 atoms, 2 k-points, 2,404 bands, 165 eV screening cutoff): 66 s on 16 vCPUs (Intel Xeon).", "G₀W₀@r²SCAN quasiparticle energies with their ground state (28 atoms, 2 k-points, 4,615 bands, 260 eV screening cutoff): 90 s on 60 vCPUs (AMD EPYC).", "r²SCAN single point with band energies, 2 runs (28 atoms, 24 k-points): 16 s (bands at 3 k-points) and 17 s (bands at 2 k-points) on 4 vCPUs (AMD EPYC).", "r²SCAN+SOC single point with band energies (28 atoms, 24 k-points, with a search for the band edges over many further k-points): 89 s on 16 vCPUs (Intel Xeon).", "Together these used 4.0 vCPU-hours."]}}